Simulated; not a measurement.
{"formula": "CeNiSi2", "space_group": "Cmcm", "property": "altermagnetism and spin splitting", "method": {"name": "r²SCAN", "program": "dft", "known_error": "Its classing of a given order agreed with a second analysis for all 137 antiferromagnets in our tests, so it is as sure as the calculated order and structure."}, "notes": ["In the calculated order, spins are opposed in all of the Ce–Ce pairs at 4.02 Å and in none at 4.04 Å. The real crystal's pattern can be another.", "The remaining notes are on the crystal's structure and ground state.", "r²SCAN leaves the 4f electron of trivalent Ce at the Fermi level, which can make an insulator a metal. A partly filled 4f shell has several states in r²SCAN, and a calculation can end in one that is up to 0.1 eV per atom above the lowest.", "r²SCAN can give a metal moments that are too large, or that the real one lacks, and can choose the wrong order."], "structure": {"cell": {"a": 4.12, "b": 16.306, "c": 4.045}, "sites": [["Ce", "4c", 0, 0.1067, 0.25], ["Ni", "4c", 0, 0.3186, 0.25], ["Si", "4c", 0, 0.4596, 0.25], ["Si", "4c", 0, 0.7506, 0.25]], "relaxed_in": "r²SCAN", "starting_structure": "a calculated one from the Materials Project"}, "values": {"is_altermagnet": false, "largest_spin_moment_within_a_sphere_μB": 0.65}, "ground_state": {"method": "r²SCAN", "program": "dft", "energy_above_hull_meV_per_atom": 0, "magnetic_order": "antiferromagnetic"}, "notes_on_the_results": {"notes": ["It isn't an altermagnet, since a translation takes one spin's atoms to the other's, which makes the two spins' bands the same at every k-point. None of the orders that were searched is one."]}}